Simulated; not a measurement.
{"title": "Next cycle's ligand exchange, on α-cristobalite SiO₂(101) with 4.9 single silanols per nm²: first ZnMe₂ binds at O–H and loses Me as CH₄; then H₂O replaces the grafted group's Me with OH, releasing CH₄; and in this step SiH₃(NiPr₂) binds at the grafted group's O–H and loses NiPr₂ as HNiPr₂", "sort": "next cycle's ligand exchange", "process": "Steps of this sort occur in a precursor's half-cycle of atomic layer deposition. These molecules and this surface are one of many combinations that were calculated for comparison, and need not be a working process.", "equation": "Zn–O–H* + SiH₃(NiPr₂) → Zn–O–SiH₃* + HNiPr₂", "notation": "A star marks what is bound to the surface. The atoms before a grafted atom count the surface's hydrogens that its ligands have taken, and it may be bonded to more. Me is methyl and NiPr₂ is diisopropylamido.", "surface": "α-cristobalite SiO₂(101) with 4.9 single silanols per nm², carrying the product of O–H* + ZnMe₂ → O–ZnMe* + CH₄, and then of O–ZnMe* + H₂O → O–Zn(OH)* + CH₄. As first prepared, its Zn atom was bonded to one O and one OH of the face's own", "molecules": ["ZnMe₂, dimethylzinc", "H₂O, water", "SiH₃(NiPr₂), (diisopropylamino)silane (DIPAS)", "HNiPr₂, diisopropylamine"], "series": [{"series": "on α-cristobalite SiO₂(101) with 4.9 single silanols per nm², at a grafted M–OH: SiH₃(NiPr₂) binds at O–H and loses NiPr₂ as HNiPr₂", "what_changes": "the hydroxide or amide that is grafted beneath", "here": "Zn(OH)"}], "method": {"slab": "The slab was cut from the bulk crystal, with two sheets of tetrahedra. Its lowest layers are held at the bulk's places, and their cut bonds are capped with H. Its top was annealed with the learned potential PET-MAD-S 1.6, and r²SCAN+rVV10 then chose among several forms. The cell has r²SCAN+rVV10's own lattice constants. For this record DFT relaxed all but the 40 held atoms of the slab's 114 (ZnSi₃₂H₁₆O₆₅), in a periodic cell of 12.86 by 12.86 Å at 99° (1.63 nm²) that is 27.5 Å high. Any DFT that went into making the slab beforehand, as for its lattice constants, was done in our DFT code, another plane-wave PAW code.", "dft": "Plane-wave PAW DFT in VASP 6.6.1, with a cutoff of 500 eV, the Γ point alone, Gaussian smearing of 0.01 eV and a dipole correction. Each gas is one molecule in a box, at the same cutoff. The PAW datasets are VASP's C_GW_new, H_GW, N_GW_new, O_GW_new, Si and Zn_GW, whose projectors are applied in real space on slabs. Structures were converged on r²SCAN+rVV10's own forces, to 0.03 eV/Å unless a doubt says otherwise, by our optimiser, in which a learned potential only chooses the next point. Each energy is then a single point from a fresh start, with its total moment held at a whole number. Where a closed shell on a slab had orbitals that polarise easily, or a narrow gap, a start with opposed moments was tried too, and a triplet if that won, if the gap was narrow or, in r²SCAN+rVV10, if one atom had filled and empty levels close together. A molecule with a small gap was tried at other total moments. Other methods began from r²SCAN+rVV10's moments, and on a slab kept an open shell's total. The lowest state is given, and that search can miss a lower one. The values in HSE06-D3(BJ), rev-vdW-DF2 and RPBE are such single points on r²SCAN+rVV10's structures, and not those methods' own minima or saddles. RPBE has no dispersion term, so can put a state that dispersion binds, as it does a large adsorbed molecule, far too high. Short launches in RPBE start each run, seed its spins, and print the charges of r²SCAN+rVV10's orbitals, which they then hold still. Their energies and forces, of which VASP can warn, aren't used.", "search": "Paths were searched with the potential PET-MAD (PET-MAD-S 1.6, learned from r²SCAN without spin), with D3(BJ) added. From 3 choices of reacting atoms it relaxed 217 poses with the bonds half made, tried to climb from 34 of them to saddles, and drove the bonds from 20 other starts, and found 25 paths, repeats included. The choices were of these sorts: at an OH bonded to one Zn, with that group's own hydrogen; at an OH bonded to one Zn, whose proton is passed on by an OH bonded to one Si and one Zn; at an OH bonded to one Zn, whose proton is passed on by an OH bonded to one Si. A second learned potential made 167 further searches for saddles and relaxed 200 poses of the adsorbed gas. The path that is given began as the second potential's proposal. 7 of the lowest paths were then tried in DFT. The record gives one that runs downhill from the gas if there is one, and otherwise the lowest, preferring those without side reactions. Each saddle has a negative curvature in DFT, and was followed down on both sides. A lower path, or another reaction altogether, may exist. Any barrier between the gas and the path's start wasn't searched for in DFT."}, "known_errors": ["This sort of step missed our check against measurements. Against 4 measured apparent activation energies, of silanes with silica's OH and of water with Al–CH₃, with zero-point terms added, r²SCAN+rVV10 was off by 0.27 eV on average (31% of their mean size), and too low in 2. On the same structures the error was 0.26 eV (30%) in HSE06-D3(BJ), 0.28 eV (33%) in rev-vdW-DF2, 0.48 eV (56%) in RPBE. Of 5 differences over 0.3 eV between those cases, r²SCAN+rVV10 had the right sign in 3, and was off by 0.45 eV (55%) on average. One reference was measured in supercritical CO₂, and one is our slope through two measured rates. No barrier of a metal precursor, or on a nitride, was checked. As a rough test of energies, one molecule's ligand exchanges in r²SCAN+rVV10 released this share of a whole cycle's measured heat, which includes the film's condensation: 72% for Al₂O₃. These checks, and any counts of repeated searches, are from calculations in our DFT code, another code. On our DFT code's structures for 81 cases, VASP's barriers and energies differed from that code's by a mean 0.016 eV in r²SCAN+rVV10 (1.4% of their mean size), by 0.009 eV or less in HSE06-D3(BJ) and RPBE (under 1%), and by 0.031 eV in rev-vdW-DF2 (3%). In the 38 quickest of 64 cases that were repeated whole, r²SCAN+rVV10's values differed by a median 0.013 eV (1%). But three of those searches ended with another path or site, and had values up to fourfold, or 1.5 eV, apart.", "In 97 random steps of this kind, searched with one potential, a second search with twice the tries found a path more than 0.1 eV lower, or one with no barrier, in 16, where barriers averaged 0.9 eV. Three slower ones hadn't ended, and neither search can find a mechanism that wasn't among its routes.", "In our DFT code, a finer k-mesh moved barriers and reaction energies by under 0.01 eV on average (under 1%), and by 0.17 eV at most.", "Energies are electronic ones, extrapolated to no smearing, with no zero-point, thermal or entropy terms and no spin–orbit coupling. They hold for this slab and coverage, and the slab's size wasn't varied for this case."], "doubts": ["Some of these results are doubtful; see the notes after them."], "reacting_bonds": {"site_and_mechanism": "at an OH bonded to one Zn, with that group's own hydrogen", "bonds_to_form": ["H114–N122", "Si115–O113"], "bonds_to_break": ["O113–H114"], "bonds_free_to_break_or_stay": ["Si115–N122"]}, "outcome": "Two saddles were found on the path.", "values": [{"quantity": "barrier", "definition": "The energy of saddle 1 less that of intermediate 1. It's the path's largest rise from a minimum to a later saddle.", "eV": null}, {"quantity": "saddle's energy from the gas", "definition": "The energy of saddle 1 less that of the reactants apart. It's negative where the saddle lies below the gas's level.", "eV": null}, {"quantity": "reverse barrier", "definition": "The energy of saddle 1 less that of the path's end. It's the largest such rise on the way back from the path's end. In RPBE, another of the path's saddles or minima gives a larger value, which is the one given.", "eV": null}, {"quantity": "largest rise", "definition": "Each method's own largest rise from one state to a later one, between the reactants and the products, among the states that it calculated. In r²SCAN+rVV10 it's from the path's end to the products apart.", "eV": null}, {"quantity": "adsorption energy"}, {"quantity": "reaction energy"}, {"quantity": "reaction energy before anything leaves"}, {"quantity": "desorption energy of what leaves", "definition": "The energy of the products apart less that of the path's end. It includes the surface's relaxation afterwards, and no barrier to it was searched for.", "eV": {"HSE06-D3(BJ)": 0.49, "rev-vdW-DF2": 0.42, "RPBE": -0.56}}], "notes": ["Where two minima follow each other on the path, the saddle between them wasn't located. They can differ in conformation or in bonding.", "A separate search over sites and conformers found no product of this equation alone that lies more than 0.05 eV below this path's.", "No rate is given, since the barrier or the vibrations that were calculated don't support one.", "HSE06-D3(BJ)'s exact exchange is on VASP's coarser grid (PRECFOCK = Fast). "], "states": {"about": "All of these are r²SCAN+rVV10's, unless a key names another method. An atom's number is its place in the cell, and a bonded neighbour is any atom within about 1.3 times the sum of the covalent radii, which at a saddle can be a mere contact. Energies count from the surface before the step, with any arriving gas far away. An imaginary wavenumber is from DFT's curvature along a direction that the optimiser's model gave, so its size is roughly a lower limit. Stiff vibrations are the harmonic ones above 1300 cm⁻¹, of the atoms around the reacting bonds alone. A slab's gap and edges are those of the whole thin slab at its k-points, surface states and underside included, so they aren't the material's own. Where a molecule has no bound empty level, its LUMO is a state of its box. The dipole is the whole cell's, and is positive where its positive end is on top. Bader's charges are from VASP's smooth valence density, in basins that critic2 found, and in tests lay up to 0.23 e from those of our DFT code (about 6% of Si's, and 10% of H's). ", "in_order": [{"state": "the surface before the step", "is": "a minimum", "lengths_Å": {"O113–H114": 0.99}, "stiff_vibrations_per_cm": [1362, 3228], "bonded_neighbours_Å": {"O113": "H109 0.96, H114 0.99, Zn112 2.03", "H114": "O113 0.99"}, "bader_charges_e": {"O113": -1.35, "H114": 0.72}, "gap_eV": {"r²SCAN+rVV10": 5.68, "HSE06-D3(BJ)": 6.74}, "band_edges_from_the_vacuum_eV": {"r²SCAN+rVV10": {"highest_filled": -7.32, "lowest_empty": -1.64}, "HSE06-D3(BJ)": {"highest_filled": -8.24, "lowest_empty": -1.49}}, "dipole_e_Å": 0.2}, {"state": "the arriving gas", "is": "a molecule of SiC₆H₁₇N", "lengths_Å": {"Si115–N122": 1.72}, "stiff_vibrations_per_cm": [1367, 1401, 2144, 2209, 2221, 2992, 3025], "bonded_neighbours_Å": {"Si115": "H117 1.48, H118 1.48, H116 1.49, N122 1.72", "N122": "C120 1.47, C123 1.47, Si115 1.72"}, "bader_charges_e": {"Si115": 2.74, "N122": -1.56}, "homo_lumo_gap_eV": {"r²SCAN+rVV10": 4.94, "HSE06-D3(BJ)": 5.33}}, {"state": "the path's start", "is": "a minimum", "energy_eV": -0.41, "lengths_Å": {"H114–N122": 1.8, "Si115–O113": 3.27, "O113–H114": 1.01, "Si115–N122": 1.75}}, {"state": "intermediate 1", "is": "a minimum", "energy_eV": -0.8, "lengths_Å": {"H114–N122": 1.77, "Si115–O113": 3.22, "O113–H114": 1.01, "Si115–N122": 1.75}, "bonded_neighbours_Å": {"O113": "H109 0.98, H114 1.01, Zn112 1.97", "H114": "O113 1.01", "Si115": "H118 1.48, H117 1.48, H116 1.49, N122 1.75", "N122": "C120 1.50, C123 1.50, Si115 1.75"}, "bader_charges_e": {"O113": -1.34, "H114": 0.68, "Si115": 2.7, "N122": -1.49}, "gap_eV": {"r²SCAN+rVV10": 4.84, "HSE06-D3(BJ)": 5.69}, "dipole_e_Å": 0.45}, {"state": "saddle 1", "is": "a saddle", "energy_eV": -0.3, "lengths_Å": {"H114–N122": 1.04, "Si115–O113": 2.49, "O113–H114": 1.82, "Si115–N122": 1.85}, "angles_deg": {"O113–H114–N122": 130, "Si115–N122–H114": 96, "H114–O113–Si115": 60, "N122–Si115–O113": 72}, "bonded_neighbours_Å": {"O113": "H109 0.97, Zn112 1.90", "H114": "N122 1.04", "Si115": "H117 1.47, H118 1.47, H116 1.49, N122 1.85", "N122": "H114 1.04, C120 1.52, C123 1.53, Si115 1.85"}, "bader_charges_e": {"O113": -1.27, "H114": 0.53, "Si115": 2.69, "N122": -1.39}, "gap_eV": {"r²SCAN+rVV10": 5.24, "HSE06-D3(BJ)": 6.24}, "dipole_e_Å": 0.96}, {"state": "intermediate 2", "is": "a minimum", "energy_eV": -0.94, "lengths_Å": {"H114–N122": 1.03, "Si115–O113": 1.88, "O113–H114": 2.35, "Si115–N122": 1.94}}, {"state": "intermediate 3", "is": "a minimum", "energy_eV": -1.0, "lengths_Å": {"H114–N122": 1.03, "Si115–O113": 1.75, "O113–H114": 2.56, "Si115–N122": 2.15}, "bonded_neighbours_Å": {"O113": "H109 0.97, Si115 1.75, Zn112 2.02", "H114": "N122 1.03", "Si115": "H116 1.48, H118 1.48, H117 1.52, O113 1.75, N122 2.15", "N122": "H114 1.03, C120 1.50, C123 1.51, Si115 2.15"}, "bader_charges_e": {"O113": -1.44, "H114": 0.48, "Si115": 2.77, "N122": -1.23}, "gap_eV": {"r²SCAN+rVV10": 4.81, "HSE06-D3(BJ)": 5.66}, "dipole_e_Å": 0.28}, {"state": "saddle 2", "is": "a saddle", "energy_eV": -0.93, "lengths_Å": {"H114–N122": 1.02, "Si115–O113": 1.72, "O113–H114": 2.43, "Si115–N122": 2.36}, "angles_deg": {"O113–H114–N122": 90, "Si115–N122–H114": 99, "H114–O113–Si115": 80, "N122–Si115–O113": 79}, "bonded_neighbours_Å": {"O113": "H109 0.97, Si115 1.72, Zn112 2.00", "H114": "N122 1.02", "Si115": "H116 1.47, H118 1.48, H117 1.51, O113 1.72, N122 2.36", "N122": "H114 1.02, C120 1.49, C123 1.50, Si115 2.36"}, "bader_charges_e": {"O113": -1.44, "H114": 0.45, "Si115": 2.75, "N122": -1.17}, "gap_eV": {"r²SCAN+rVV10": 4.59, "HSE06-D3(BJ)": 5.46}, "dipole_e_Å": 0.17}, {"state": "the path's end", "is": "a minimum", "energy_eV": -1.08, "lengths_Å": {"H114–N122": 1.02, "Si115–O113": 1.68, "O113–H114": 2.74, "Si115–N122": 3.05}, "bonded_neighbours_Å": {"O113": "H109 0.99, Si115 1.68, Zn112 2.00", "H114": "N122 1.02", "Si115": "H116 1.47, H118 1.47, H117 1.49, O113 1.68", "N122": "H114 1.02, C123 1.47, C120 1.48"}, "bader_charges_e": {"O113": -1.47, "H114": 0.43, "Si115": 2.75, "N122": -1.15}, "gap_eV": {"r²SCAN+rVV10": 3.66, "HSE06-D3(BJ)": 4.61}, "dipole_e_Å": 0.12}, {"state": "the surface after the step", "is": "a minimum", "lengths_Å": {"Si115–O113": 1.69}, "stiff_vibrations_per_cm": [2241, 2251, 2283], "bonded_neighbours_Å": {"O113": "H109 0.99, Si115 1.69, Zn112 2.03", "Si115": "H118 1.47, H116 1.48, H117 1.48, O113 1.69"}, "bader_charges_e": {"O113": -1.46, "Si115": 2.73}, "gap_eV": {"r²SCAN+rVV10": 5.68, "HSE06-D3(BJ)": 6.82}, "band_edges_from_the_vacuum_eV": {"r²SCAN+rVV10": {"highest_filled": -7.35, "lowest_empty": -1.67}, "HSE06-D3(BJ)": {"highest_filled": -8.26, "lowest_empty": -1.44}}, "dipole_e_Å": 0.16}, {"state": "the leaving gas", "is": "a molecule of C₆H₁₅N", "lengths_Å": {"H114–N122": 1.02}, "stiff_vibrations_per_cm": [1304, 1330, 1340, 1486, 2898, 3008, 3442], "bonded_neighbours_Å": {"H114": "N122 1.02", "N122": "H114 1.02, C123 1.46, C120 1.47"}, "bader_charges_e": {"H114": 0.38, "N122": -1.13}, "homo_lumo_gap_eV": {"r²SCAN+rVV10": 5.01, "HSE06-D3(BJ)": 5.45}}]}, "structures": {"about": "Positions in Å of the reacting groups and the atoms that hold them, with the vacuum along +z. The slab is periodic in its plane, so two bonded atoms may be printed a cell apart. The minima and saddles are r²SCAN+rVV10's.", "the path's start": "H109 2.18 14.68 15.84; Zn112 2.04 12.99 14.35; O113 2.76 13.91 15.98; H114 3.63 14.30 16.32; Si115 4.48 14.31 18.73; H116 5.16 14.76 19.96; H117 4.96 12.95 18.39; H118 3.02 14.28 18.98; C119 3.72 17.18 15.93; C120 3.90 16.61 17.33; C121 4.48 17.66 18.28; N122 4.69 15.34 17.33; C123 6.07 15.49 16.74; C124 7.19 15.21 17.74; C125 6.20 14.62 15.50; H126 4.66 17.54 15.51; H127 3.31 16.44 15.23; H128 3.02 18.02 15.96; H129 2.91 16.32 17.71; H130 3.83 18.54 18.30; H131 5.47 17.98 17.95; H132 4.56 17.27 19.30; H133 6.16 16.53 16.43; H134 7.18 14.16 18.07; H135 7.11 15.85 18.62; H136 8.15 15.39 17.26; H137 5.45 14.91 14.76; H138 7.19 14.74 15.05; H139 6.06 13.56 15.74", "saddle 1": "H109 1.90 14.55 16.16; Zn112 1.85 13.03 14.56; O113 2.59 13.88 16.10; H114 3.90 15.15 16.13; Si115 3.92 14.27 18.17; H116 4.71 14.66 19.37; H117 4.40 12.95 17.73; H118 2.52 14.46 18.56; C119 3.61 17.67 15.86; C120 3.73 16.91 17.17; C121 4.42 17.71 18.26; N122 4.41 15.57 16.93; C123 5.88 15.66 16.53; C124 6.84 15.37 17.67; C125 6.09 14.73 15.36; H126 4.59 17.96 15.46; H127 3.09 17.08 15.10; H128 3.04 18.59 16.01; H129 2.72 16.65 17.51; H130 3.83 18.61 18.46; H131 5.42 18.04 17.94; H132 4.51 17.15 19.19; H133 6.02 16.69 16.19; H134 6.80 14.33 17.98; H135 6.67 16.00 18.55; H136 7.85 15.56 17.31; H137 5.44 15.01 14.53; H138 7.13 14.80 15.02; H139 5.89 13.69 15.62", "saddle 2": "H109 3.57 12.09 15.81; Zn112 1.76 12.95 14.38; O113 3.03 12.90 15.92; H114 2.58 15.27 15.63; Si115 2.56 13.32 17.52; H116 3.53 13.82 18.51; H117 2.37 11.90 17.99; H118 1.18 13.86 17.55; C119 1.81 17.66 16.18; C120 2.00 16.47 17.12; C121 2.37 16.93 18.52; N122 2.95 15.45 16.57; C123 4.36 15.90 16.38; C124 5.26 15.70 17.59; C125 4.97 15.18 15.19; H126 2.70 18.28 16.10; H127 1.53 17.33 15.17; H128 1.00 18.30 16.56; H129 1.05 15.94 17.17; H130 1.55 17.52 18.93; H131 3.26 17.56 18.51; H132 2.55 16.09 19.19; H133 4.34 16.98 16.14; H134 5.48 14.64 17.74; H135 4.83 16.08 18.52; H136 6.20 16.22 17.42; H137 4.36 15.27 14.29; H138 5.95 15.61 14.97; H139 5.12 14.12 15.40", "the path's end": "H109 3.81 12.26 15.41; Zn112 1.65 12.95 14.42; O113 3.09 12.80 15.81; H114 2.67 15.48 15.39; Si115 3.03 13.08 17.46; H116 4.20 13.81 17.97; H117 3.01 11.74 18.09; H118 1.73 13.75 17.71; C119 1.98 18.15 15.98; C120 2.04 16.82 16.73; C121 2.14 17.04 18.24; N122 3.07 15.88 16.23; C123 4.39 16.40 15.85; C124 5.17 16.95 17.04; C125 5.15 15.25 15.21; H126 2.88 18.75 16.14; H127 1.87 17.99 14.90; H128 1.13 18.74 16.32; H129 1.10 16.30 16.55; H130 1.23 17.54 18.60; H131 2.99 17.66 18.52; H132 2.23 16.08 18.76; H133 4.30 17.20 15.11; H134 5.20 16.22 17.85; H135 4.74 17.87 17.42; H136 6.20 17.16 16.73; H137 4.61 14.86 14.34; H138 6.13 15.58 14.86; H139 5.30 14.43 15.92"}, "notes_on_the_results": {"doubts": ["The search met a form of the surface 0.35 eV below the one that it began from, and energies count from the lower. A state that doesn't share that form may be too high by about as much.", "Another proposed path, which might be lower, came to nothing in DFT. It reacted in another way first.", "One of the potential's lowest adsorbed complexes reacted as DFT relaxed it, by this step or another, so there may be a way with no barrier, or a deeper well before the saddle."]}, "run_times": ["search for the lowest product with the learned potential PET-MAD and D3(BJ), 3 runs (119 to 139 atoms): 494 to 933 s each on 16 vCPUs (AMD EPYC).", "first guesses at the step's saddles with the learned potential PET-MAD and D3(BJ), 3 runs (119 to 139 atoms): 381 to 543 s each on 16 vCPUs (AMD EPYC).", "relaxations with a learned potential, and not DFT, 4 runs (114 to 139 atoms): 31 to 72 s each on one shared H100.", "checks of the proposed structures with the learned potential PET-MAD and D3(BJ), 4 runs (119 to 139 atoms): 53 to 501 s each on 8 vCPUs (AMD EPYC).", "r²SCAN+rVV10 relaxation in VASP, with the learned potential PET-MAD choosing the steps, 21 runs (112 to 139 atoms): 327 to 3,422 s each on 32 vCPUs (AMD EPYC, Intel Xeon).", "r²SCAN+rVV10 single point in VASP, after a rough start in RPBE, 28 runs (112 to 139 atoms): 272 to 714 s each on 32 vCPUs (AMD EPYC, Intel Xeon).", "r²SCAN+rVV10 relaxation of a molecule in VASP, with the learned potential PET-MAD choosing the steps, 5 runs (3 to 25 atoms): 92 to 618 s each on 8 vCPUs (AMD EPYC, Intel Xeon).", "r²SCAN+rVV10 single point of a molecule in VASP, after a rough start in RPBE, 5 runs (3 to 25 atoms): 86 to 354 s each on 8 vCPUs (AMD EPYC, Intel Xeon).", "search for the step's paths with the learned potential PET-MAD and D3(BJ) (139 atoms): 5,681 s on 16 vCPUs (AMD EPYC).", "searches for saddles and their ends with a learned potential, and not DFT, 3 runs (139 atoms): 44 to 517 s each on one shared H100.", "turning groups about their bonds, with no energies: 5 s on 4 vCPUs (AMD EPYC).", "r²SCAN+rVV10 search for saddles and their ends in VASP, with the learned potential PET-MAD choosing the steps, 2 runs (139 atoms): 11,324 to 63,454 s each on 32 vCPUs (AMD EPYC).", "rev-vdW-DF2 single point of a molecule in VASP, after a rough start in RPBE, 2 runs (22 to 25 atoms): 79 to 179 s each on 8 vCPUs (AMD EPYC).", "RPBE single point of a molecule in VASP, after a rough start in RPBE, 2 runs (22 to 25 atoms): 45 to 101 s each on 8 vCPUs (AMD EPYC).", "HSE06-D3(BJ) single point of a molecule in VASP, after a rough start in RPBE, 2 runs (22 to 25 atoms): 65 to 85 s each on 8 vCPUs (AMD EPYC).", "rev-vdW-DF2 single point in VASP, after a rough start in RPBE, 7 runs (114 to 139 atoms): 227 to 468 s each on 16 vCPUs (AMD EPYC, Intel Xeon).", "RPBE single point in VASP, after a rough start in RPBE, 7 runs (114 to 139 atoms): 179 to 355 s each on 16 vCPUs (AMD EPYC, Intel Xeon).", "HSE06-D3(BJ) single point in VASP, after a rough start in RPBE, 7 runs (114 to 139 atoms): 309 to 714 s each on 32 vCPUs (AMD EPYC, Intel Xeon).", "r²SCAN+rVV10 force constants by finite differences in VASP, 7 runs (114 to 139 atoms): 2,461 to 9,059 s each on 32 vCPUs (AMD EPYC, Intel Xeon).", "r²SCAN+rVV10 force constants by finite differences in VASP, 2 runs (22 to 25 atoms): 1,902 to 5,791 s each on 8 vCPUs (AMD EPYC)."]}